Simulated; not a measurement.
{"series": "Core levels of the products of the adsorption of RuO4 on H-ended Si", "what_changes": "the face", "about": "These values are gathered from the members' own records, and the series may have further members that aren't given here. A pair of members is compared in the methods that have both. The methods disagree on it if two put it in opposite orders, each by more than any stated margin, and it's otherwise too close to tell if one is within that margin. Signs are counted likewise. A percentage is null where the mean size is within the margin. Agreement between methods doesn't show that they're right.", "quantities": [{"quantity": "Ru 3d5/2 binding energy from the clean face's vacuum level, in eV", "methods_and_checks": ["Plane-wave PAW DFT in VASP 6.6.1, as the difference of total energies with and without a core hole, corrected on a surface for the hole's periodic images. Each functional takes the same structure, which r²SCAN+rVV10 in our DFT code relaxed, mostly from a learned potential's proposal. Each element's binding energies are tied to one measured line, so the functionals' agreement on their size shows little, and it's their changes between members that test them. The runs have a frozen core, and on our test molecules r²SCAN's 2p shifts of Al, Si, P and S were on average 6 to 7% larger than all-electron PySCF's, by up to 0.6 eV, and some metals' were off by as large a share or more. A small shift whose initial- and final-state parts nearly cancel can be off by a larger one. A member with unlike atoms of an element gives the sort that its note names. Unless the quantity names an element, that atom can be of another element from one member to the next, as the one that binds comes first. Outside metals each face has its own zero, its vacuum level, so a change of binding energy between faces includes that of their potentials, and spectra wouldn't show it as it stands. Members can differ in their site and coverage, and their own records have the known errors."], "members": [{"member": "Si(100)-(2×1), with one H on each dimer atom", "note": "3d5/2 of Ru in O3Ru, bonded to 3 O, and to 2 Si of the surface; its own record has a doubt; its sort is unchecked against measurements. Its energy was slow to settle, probably as electrons drifted into a level that the hole pulls down, so every functional's value may include some or all of that transfer.", "r²SCAN": 284.45, "HSE06": 284.4, "PBEsol": 284.24}, {"member": "Si(110), with one H on each top Si atom", "note": "3d5/2 of Ru in HO4Ru, bonded to H and 4 O, and to 2 Si of the surface; its sort is unchecked against measurements", "r²SCAN": 285.4, "HSE06": 285.41, "PBEsol": 285.09}, {"member": "Si(111), with one H on each top Si atom", "note": "3d5/2 of Ru in H2O4Ru, bonded to 4 O, and to 3 Si of the surface; its own record has a doubt; its sort is unchecked against measurements. Its energy was slow to settle, probably as electrons drifted into a level that the hole pulls down, so every functional's value may include some or all of that transfer.", "r²SCAN": 283.39, "HSE06": 283.17, "PBEsol": 283.33}], "agreement": {"margin": 0.1, "all methods": {"on_each_member's_sign": {"agree": 3, "disagree": 0}, "on_each_pair's_order": {"agree": 3, "disagree": 0}}, "HSE06 against r²SCAN": {"on_each_member's_sign": {"agree": 3, "disagree": 0}, "on_each_pair's_order": {"agree": 3, "disagree": 0}, "mean_difference": -0.0867, "mean_absolute_difference_as_percent_of_the_mean_size": 0.0, "mean_absolute_difference_in_changes_between_members_as_percent_of_their_mean_size": 11.4}, "PBEsol against r²SCAN": {"on_each_member's_sign": {"agree": 3, "disagree": 0}, "on_each_pair's_order": {"agree": 3, "disagree": 0}, "mean_difference": -0.193, "mean_absolute_difference_as_percent_of_the_mean_size": 0.1, "mean_absolute_difference_in_changes_between_members_as_percent_of_their_mean_size": 12.4}}}, {"quantity": "shift from free RuO4's Ru bonded to 4 O, in eV", "methods_and_checks": ["Plane-wave PAW DFT in VASP 6.6.1, as the difference of total energies with and without a core hole, corrected on a surface for the hole's periodic images. Each functional takes the same structure, which r²SCAN+rVV10 in our DFT code relaxed, mostly from a learned potential's proposal. Each element's binding energies are tied to one measured line, so the functionals' agreement on their size shows little, and it's their changes between members that test them. The runs have a frozen core, and on our test molecules r²SCAN's 2p shifts of Al, Si, P and S were on average 6 to 7% larger than all-electron PySCF's, by up to 0.6 eV, and some metals' were off by as large a share or more. A small shift whose initial- and final-state parts nearly cancel can be off by a larger one. A member with unlike atoms of an element gives the sort that its note names. Unless the quantity names an element, that atom can be of another element from one member to the next, as the one that binds comes first. Outside metals each face has its own zero, its vacuum level, so a change of binding energy between faces includes that of their potentials, and spectra wouldn't show it as it stands. Members can differ in their site and coverage, and their own records have the known errors."], "members": [{"member": "Si(100)-(2×1), with one H on each dimer atom", "note": "3d5/2 of Ru in O3Ru, bonded to 3 O, and to 2 Si of the surface; counted from free RuO4's Ru bonded to 4 O; its own record has a doubt; its sort is unchecked against measurements. Its energy was slow to settle, probably as electrons drifted into a level that the hole pulls down, so every functional's value may include some or all of that transfer.", "r²SCAN": -11.2, "HSE06": -11.82, "PBEsol": -10.6}, {"member": "Si(110), with one H on each top Si atom", "note": "3d5/2 of Ru in HO4Ru, bonded to H and 4 O, and to 2 Si of the surface; counted from free RuO4's Ru bonded to 4 O; its sort is unchecked against measurements", "r²SCAN": -10.25, "HSE06": -10.8, "PBEsol": -9.75}, {"member": "Si(111), with one H on each top Si atom", "note": "3d5/2 of Ru in H2O4Ru, bonded to 4 O, and to 3 Si of the surface; counted from free RuO4's Ru bonded to 4 O; its own record has a doubt; its sort is unchecked against measurements. Its energy was slow to settle, probably as electrons drifted into a level that the hole pulls down, so every functional's value may include some or all of that transfer.", "r²SCAN": -12.26, "HSE06": -13.04, "PBEsol": -11.51}], "agreement": {"margin": 0.1, "all methods": {"on_each_member's_sign": {"agree": 3, "disagree": 0}, "on_each_pair's_order": {"agree": 3, "disagree": 0}}, "HSE06 against r²SCAN": {"on_each_member's_sign": {"agree": 3, "disagree": 0}, "on_each_pair's_order": {"agree": 3, "disagree": 0}, "mean_difference": -0.65, "mean_absolute_difference_as_percent_of_the_mean_size": 5.8, "mean_absolute_difference_in_changes_between_members_as_percent_of_their_mean_size": 11.4}, "PBEsol against r²SCAN": {"on_each_member's_sign": {"agree": 3, "disagree": 0}, "on_each_pair's_order": {"agree": 3, "disagree": 0}, "mean_difference": 0.617, "mean_absolute_difference_as_percent_of_the_mean_size": 5.5, "mean_absolute_difference_in_changes_between_members_as_percent_of_their_mean_size": 12.4}}}, {"quantity": "O 1s binding energy from the clean face's vacuum level, in eV", "methods_and_checks": ["Plane-wave PAW DFT in VASP 6.6.1, as the difference of total energies with and without a core hole, corrected on a surface for the hole's periodic images. Each functional takes the same structure, which r²SCAN+rVV10 in our DFT code relaxed, mostly from a learned potential's proposal. Each element's binding energies are tied to one measured line, so the functionals' agreement on their size shows little, and it's their changes between members that test them. The runs have a frozen core, and on our test molecules r²SCAN's 2p shifts of Al, Si, P and S were on average 6 to 7% larger than all-electron PySCF's, by up to 0.6 eV, and some metals' were off by as large a share or more. A small shift whose initial- and final-state parts nearly cancel can be off by a larger one. A member with unlike atoms of an element gives the sort that its note names. Unless the quantity names an element, that atom can be of another element from one member to the next, as the one that binds comes first. Outside metals each face has its own zero, its vacuum level, so a change of binding energy between faces includes that of their potentials, and spectra wouldn't show it as it stands. Members can differ in their site and coverage, and their own records have the known errors."], "members": [{"member": "Si(100)-(2×1), with one H on each dimer atom", "note": "1s of O in O3Ru, bonded to Ru, and to 2 Si of the surface; its sort is unchecked against measurements", "r²SCAN": 536.28, "HSE06": 536.19, "PBEsol": 536.33}, {"member": "Si(110), with one H on each top Si atom", "note": "1s of O in HO4Ru, bonded to Ru, and to Si of the surface; the mean of 1 at 533.69 and 2 at 534.00 in r²SCAN; its sort is unchecked against measurements", "r²SCAN": 533.9, "HSE06": 533.75, "PBEsol": 534.11}, {"member": "Si(111), with one H on each top Si atom", "note": "1s of O in H2O4Ru, bonded to Ru, and to 2 Si of the surface; its own record has a doubt; its sort is unchecked against measurements. Its energy was slow to settle, probably as electrons drifted into a level that the hole pulls down, so every functional's value may include some or all of that transfer.", "r²SCAN": 536.3, "HSE06": 536.18, "PBEsol": 536.41}], "agreement": {"margin": 0.1, "all methods": {"on_each_member's_sign": {"agree": 3, "disagree": 0}, "on_each_pair's_order": {"agree": 2, "disagree": 0, "too_close_to_tell": 1}}, "HSE06 against r²SCAN": {"on_each_member's_sign": {"agree": 3, "disagree": 0}, "on_each_pair's_order": {"agree": 2, "disagree": 0, "too_close_to_tell": 1}, "mean_difference": -0.12, "mean_absolute_difference_as_percent_of_the_mean_size": 0.0, "mean_absolute_difference_in_changes_between_members_as_percent_of_their_mean_size": 2.5}, "PBEsol against r²SCAN": {"on_each_member's_sign": {"agree": 3, "disagree": 0}, "on_each_pair's_order": {"agree": 2, "disagree": 0, "too_close_to_tell": 1}, "mean_difference": 0.123, "mean_absolute_difference_as_percent_of_the_mean_size": 0.0, "mean_absolute_difference_in_changes_between_members_as_percent_of_their_mean_size": 6.7}}}, {"quantity": "shift from free RuO4's O bonded to Ru, in eV", "methods_and_checks": ["Plane-wave PAW DFT in VASP 6.6.1, as the difference of total energies with and without a core hole, corrected on a surface for the hole's periodic images. Each functional takes the same structure, which r²SCAN+rVV10 in our DFT code relaxed, mostly from a learned potential's proposal. Each element's binding energies are tied to one measured line, so the functionals' agreement on their size shows little, and it's their changes between members that test them. The runs have a frozen core, and on our test molecules r²SCAN's 2p shifts of Al, Si, P and S were on average 6 to 7% larger than all-electron PySCF's, by up to 0.6 eV, and some metals' were off by as large a share or more. A small shift whose initial- and final-state parts nearly cancel can be off by a larger one. A member with unlike atoms of an element gives the sort that its note names. Unless the quantity names an element, that atom can be of another element from one member to the next, as the one that binds comes first. Outside metals each face has its own zero, its vacuum level, so a change of binding energy between faces includes that of their potentials, and spectra wouldn't show it as it stands. Members can differ in their site and coverage, and their own records have the known errors."], "members": [{"member": "Si(100)-(2×1), with one H on each dimer atom", "note": "1s of O in O3Ru, bonded to Ru, and to 2 Si of the surface; counted from free RuO4's O bonded to Ru; its sort is unchecked against measurements", "r²SCAN": -3.04, "HSE06": -3.19, "PBEsol": -3.09}, {"member": "Si(110), with one H on each top Si atom", "note": "1s of O in HO4Ru, bonded to Ru, and to Si of the surface; the mean of 1 at -5.62 and 2 at -5.31 in r²SCAN; counted from free RuO4's O bonded to Ru; its sort is unchecked against measurements", "r²SCAN": -5.42, "HSE06": -5.63, "PBEsol": -5.31}, {"member": "Si(111), with one H on each top Si atom", "note": "1s of O in H2O4Ru, bonded to Ru, and to 2 Si of the surface; counted from free RuO4's O bonded to Ru; its own record has a doubt; its sort is unchecked against measurements. Its energy was slow to settle, probably as electrons drifted into a level that the hole pulls down, so every functional's value may include some or all of that transfer.", "r²SCAN": -3.02, "HSE06": -3.2, "PBEsol": -3.01}], "agreement": {"margin": 0.1, "all methods": {"on_each_member's_sign": {"agree": 3, "disagree": 0}, "on_each_pair's_order": {"agree": 2, "disagree": 0, "too_close_to_tell": 1}}, "HSE06 against r²SCAN": {"on_each_member's_sign": {"agree": 3, "disagree": 0}, "on_each_pair's_order": {"agree": 2, "disagree": 0, "too_close_to_tell": 1}, "mean_difference": -0.18, "mean_absolute_difference_as_percent_of_the_mean_size": 4.7, "mean_absolute_difference_in_changes_between_members_as_percent_of_their_mean_size": 2.5}, "PBEsol against r²SCAN": {"on_each_member's_sign": {"agree": 3, "disagree": 0}, "on_each_pair's_order": {"agree": 2, "disagree": 0, "too_close_to_tell": 1}, "mean_difference": 0.0233, "mean_absolute_difference_as_percent_of_the_mean_size": 1.5, "mean_absolute_difference_in_changes_between_members_as_percent_of_their_mean_size": 6.7}}}, {"quantity": "shift from the substrate's own line, of a surface atom that the species has changed, in eV", "methods_and_checks": ["Plane-wave PAW DFT in VASP 6.6.1, as the difference of total energies with and without a core hole, corrected on a surface for the hole's periodic images. Each functional takes the same structure, which r²SCAN+rVV10 in our DFT code relaxed, mostly from a learned potential's proposal. Each element's binding energies are tied to one measured line, so the functionals' agreement on their size shows little, and it's their changes between members that test them. The runs have a frozen core, and on our test molecules r²SCAN's 2p shifts of Al, Si, P and S were on average 6 to 7% larger than all-electron PySCF's, by up to 0.6 eV, and some metals' were off by as large a share or more. A small shift whose initial- and final-state parts nearly cancel can be off by a larger one. A member with unlike atoms of an element gives the sort that its note names. Unless the quantity names an element, that atom can be of another element from one member to the next, as the one that binds comes first. Outside metals each face has its own zero, its vacuum level, so a change of binding energy between faces includes that of their potentials, and spectra wouldn't show it as it stands. Members can differ in their site and coverage, and their own records have the known errors."], "members": [{"member": "Si(100)-(2×1), with one H on each dimer atom", "note": "2p3/2 of surface Si bonded to H and Si, and to 2 O of the species; its sort is unchecked against measurements", "r²SCAN": 1.81, "HSE06": 1.71, "PBEsol": 1.62}, {"member": "Si(110), with one H on each top Si atom", "note": "2p3/2 of surface Si bonded to 3 Si, and to O of the species; its sort is unchecked against measurements", "r²SCAN": 0.74, "HSE06": 0.74, "PBEsol": 0.65}, {"member": "Si(111), with one H on each top Si atom", "note": "2p3/2 of surface Si bonded to 3 Si, and to O of the species; its sort is unchecked against measurements", "r²SCAN": 0.83, "HSE06": 0.83, "PBEsol": 0.75}], "agreement": {"margin": 0.1, "all methods": {"on_each_member's_sign": {"agree": 3, "disagree": 0}, "on_each_pair's_order": {"agree": 2, "disagree": 0, "too_close_to_tell": 1}}, "HSE06 against r²SCAN": {"on_each_member's_sign": {"agree": 3, "disagree": 0}, "on_each_pair's_order": {"agree": 2, "disagree": 0, "too_close_to_tell": 1}, "mean_difference": -0.0333, "mean_absolute_difference_as_percent_of_the_mean_size": 3.0, "mean_absolute_difference_in_changes_between_members_as_percent_of_their_mean_size": 9.3}, "PBEsol against r²SCAN": {"on_each_member's_sign": {"agree": 3, "disagree": 0}, "on_each_pair's_order": {"agree": 2, "disagree": 0, "too_close_to_tell": 1}, "mean_difference": -0.12, "mean_absolute_difference_as_percent_of_the_mean_size": 10.7, "mean_absolute_difference_in_changes_between_members_as_percent_of_their_mean_size": 10.3}}}]}